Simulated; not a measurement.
{"conductor": "RuAl (CsCl type)", "boundary": "Σ3 (112)[1-10] symmetric tilt boundary", "disorientation_deg": 60.0, "guest": "Mg in place of Al", "series": ["The resistance that guests add to the Σ3 (112)[1-10] symmetric tilt boundary of RuAl (CsCl type)", "The resistance that Mg adds to conductors' grain boundaries"], "method": "Landauer transmission at zero bias between two semi-infinite perfect crystals, from plane-wave PAW DFT in our DFT code, in r²SCAN, PBEsol and LAK (the meta-GGA of Lebeda, Aschebrock and Kümmel), all on one structure. The junction's potential comes from a slab of 78 atoms, with about 15 Å or more of each crystal, k-points that span 38 Å or more, a Gaussian smearing of 0.1 eV and no search for lower electronic states. Each crystal's potential comes from a bulk run of its own. The plane waves fade out smoothly around 450 eV in r²SCAN, 360 eV in PBEsol and 570 eV in LAK. The conductance per area, G, is averaged over the electrons' energies at 300 K, with the atoms at rest, and is summed over 823 inequivalent k-points in r²SCAN, which the program refined. With G₁ and G₂ the perfect crystals' ballistic conductances, the specific resistance is 1/G − (1/G₁ + 1/G₂)/2, a formula that takes the arriving electrons' directions to be randomised. 1 fΩ m² is 10⁻¹⁵ Ω m². Those sizes and methods are of the cell with 4.59 guests per nm². The clean boundary has the same cutoffs, in its own repeat.", "structure_found_by": "The clean boundary is flat, ordered and at 0 K. 1,492 trials on interatomic potentials, ranked by the learned potential PET-MAD, proposed its forms, at the crystal's own composition. r²SCAN relaxed the best in a periodic bicrystal, whose boundaries are about 14 Å apart, and this is the lowest that ended soundly, or the simplest that ties with it. It was then set between two perfect crystals at r²SCAN's lattice, which were held at the offset of that bicrystal's grains, and r²SCAN relaxed the 18 Å between them again, in a slab with about 7 Å or more of each. At 1.15 guests per nm², a learned potential proposed the guest's sites, r²SCAN relaxed 3 of them, and the lowest sound one was taken. Each denser cell starts from that site in a smaller repeat, with no new search, so it needn't be the lowest form at its coverage, and whether it would form wasn't calculated. Every cell was relaxed as a bicrystal with guests at one of its two boundaries, whose grains could part and slide, and then between perfect crystals as the clean one was. The guests are an ordered array, and not a random one. The dilute guest had no moment over 0.1 μB, so no cell has spin.", "tests": "On 15 ordered grain boundaries in 11 conductors, 25 Å of each crystal in the slab changed the resistance by at most 0.5%. Relaxing a region about 10 Å thicker around each of those boundaries changed its resistance by at most 2%. As a second code, SIESTA with TBtrans repeated 200 of our smaller ordered boundaries in PBEsol, on the same structures and by the same formula. Of those, 95 had a guest, and 183 were drawn at random. It gave no result on 2 more. Our DFT code's whole resistance differed from SIESTA's by a median 1.3%, and by at most 20%. In seven null tests, in which the guest was the host's own atom in a shaken supercell, the resistance came within 1.5% of the clean boundary's, and our margin for a real change is twice that. Without the refined run, what the guests add in the main method moved by a median 0.2% of the clean boundary's resistance, and by at most 3%, in 51 cells of 19 cases. A null test at copper's coherent twin was then 3.6% off, so without that run the margin is 7% at a boundary that reflects under a tenth.", "lab_check": "We found no usable measurement of what a known amount of an impurity adds to a boundary's resistance. On elemental metals' clean boundaries this method missed its lab check, as in earlier studies, since real polycrystals resisted up to several times as much.", "the_dilute_site": {"about": "In r²SCAN, PBEsol and RPBE, on r²SCAN's structures, scaled to each method's lattice, at a fixed length and at 0 K. A negative energy favours the boundary over the guest's lowest such site in the bulk. In 20 tests, twice the area moved such an energy by about 0.04 eV on average (3 to 6% of the mean size), and by 0.2 eV at most. The lab check above isn't of these energies.", "sort": "in place of Al", "distance_from_the_boundary's_plane_A": 1.3, "segregation_energy_eV": {"r²SCAN": -0.34, "PBEsol": -0.31, "RPBE": -0.3}}, "by_coverage": [{"guests_per_nm2": 1.15, "guests'_spacing_along_their_rows_and_between_those_A": [9.9, 8.8], "doubts": ["Some of these results are doubtful; see the notes after them."], "results": {"r²SCAN": {"specific_resistance_fOhm_m2": 0.677, "conductance_per_fOhm_m2": 0.7086, "perfect_crystal's_ballistic_conductance_per_fOhm_m2": 1.36, "percent_of_channels_reflected": 48.0, "program's_estimate_of_the_k_sum's_error_in_the_conductance_percent": 0.8}, "PBEsol": {"specific_resistance_fOhm_m2": 0.643, "conductance_per_fOhm_m2": 0.7271, "perfect_crystal's_ballistic_conductance_per_fOhm_m2": 1.37, "percent_of_channels_reflected": 46.7, "program's_estimate_of_the_k_sum's_error_in_the_conductance_percent": 0.8}, "LAK": {"specific_resistance_fOhm_m2": 0.721, "conductance_per_fOhm_m2": 0.6873, "perfect_crystal's_ballistic_conductance_per_fOhm_m2": 1.36, "percent_of_channels_reflected": 49.6, "program's_estimate_of_the_k_sum's_error_in_the_conductance_percent": 0.8}}, "clean_boundary's_specific_resistance_fOhm_m2": {"r²SCAN": 0.655, "PBEsol": 0.622, "LAK": 0.697}, "added_resistance_fOhm_m2": {"r²SCAN": 0.022, "PBEsol": 0.021, "LAK": 0.024}, "added_as_percent_of_the_clean": {"r²SCAN": 3, "PBEsol": 3, "LAK": 3}, "agreement": "All 3 methods with a value have it raise the resistance, by 3%.", "in_r²SCAN": {"guest's_neighbours_within_1.25_times_its_shortest_bonds_A": {"Ru": [2.61, 2.61, 2.62, 2.63, 2.65, 2.73, 2.73], "Al": [2.72, 2.94, 2.94, 2.95, 2.96, 2.96]}, "widening_over_the_clean_boundary_A": 0.02, "grains'_slide_from_the_start_A": 0.01, "largest_change_in_a_distance_under_3.5_A_from_the_start_A": 0.01, "guest's_Bader_charge_e": 1.59}, "notes_on_the_results": {"doubts": ["In r²SCAN and PBEsol and LAK this cell or the clean one lacks the second, refined self-consistent run, so their difference is less sure."]}}, {"guests_per_nm2": 2.29, "guests'_spacing_along_their_rows_and_between_those_A": [6.7, 6.5], "doubts": ["Some of these results are doubtful; see the notes after them."], "results": {"r²SCAN": {"specific_resistance_fOhm_m2": 0.7, "conductance_per_fOhm_m2": 0.6988, "perfect_crystal's_ballistic_conductance_per_fOhm_m2": 1.37, "percent_of_channels_reflected": 48.9, "program's_estimate_of_the_k_sum's_error_in_the_conductance_percent": 0.8}, "PBEsol": {"specific_resistance_fOhm_m2": 0.667, "conductance_per_fOhm_m2": 0.7157, "perfect_crystal's_ballistic_conductance_per_fOhm_m2": 1.37, "percent_of_channels_reflected": 47.7, "program's_estimate_of_the_k_sum's_error_in_the_conductance_percent": 0.8}, "LAK": {"specific_resistance_fOhm_m2": 0.746, "conductance_per_fOhm_m2": 0.6764, "perfect_crystal's_ballistic_conductance_per_fOhm_m2": 1.36, "percent_of_channels_reflected": 50.4, "program's_estimate_of_the_k_sum's_error_in_the_conductance_percent": 0.8}}, "clean_boundary's_specific_resistance_fOhm_m2": {"r²SCAN": 0.655, "PBEsol": 0.622, "LAK": 0.697}, "added_resistance_fOhm_m2": {"r²SCAN": 0.044, "PBEsol": 0.045, "LAK": 0.049}, "added_as_percent_of_the_clean": {"r²SCAN": 7, "PBEsol": 7, "LAK": 7}, "agreement": "All 3 methods with a value have it raise the resistance, by 7%.", "in_r²SCAN": {"guest's_neighbours_within_1.25_times_its_shortest_bonds_A": {"Ru": [2.61, 2.61, 2.62, 2.63, 2.65, 2.73, 2.73], "Al": [2.72, 2.92, 2.92, 2.96, 2.96, 2.96]}, "widening_over_the_clean_boundary_A": 0.04, "grains'_slide_from_the_start_A": 0.05, "largest_change_in_a_distance_under_3.5_A_from_the_start_A": 0.11, "guest's_Bader_charge_e": 1.59}, "notes_on_the_results": {"doubts": ["In r²SCAN and PBEsol and LAK this cell or the clean one lacks the second, refined self-consistent run, so their difference is less sure."]}}, {"guests_per_nm2": 4.59, "guests'_spacing_along_their_rows_and_between_those_A": [4.2, 5.2], "doubts": ["Some of these results are doubtful; see the notes after them."], "results": {"r²SCAN": {"specific_resistance_fOhm_m2": 0.761, "conductance_per_fOhm_m2": 0.67, "perfect_crystal's_ballistic_conductance_per_fOhm_m2": 1.37, "percent_of_channels_reflected": 51.0, "program's_estimate_of_the_k_sum's_error_in_the_conductance_percent": 0.9}, "PBEsol": {"specific_resistance_fOhm_m2": 0.722, "conductance_per_fOhm_m2": 0.6882, "perfect_crystal's_ballistic_conductance_per_fOhm_m2": 1.37, "percent_of_channels_reflected": 49.7, "program's_estimate_of_the_k_sum's_error_in_the_conductance_percent": 0.8}, "LAK": {"specific_resistance_fOhm_m2": 0.811, "conductance_per_fOhm_m2": 0.6476, "perfect_crystal's_ballistic_conductance_per_fOhm_m2": 1.36, "percent_of_channels_reflected": 52.5, "program's_estimate_of_the_k_sum's_error_in_the_conductance_percent": 0.9}}, "clean_boundary's_specific_resistance_fOhm_m2": {"r²SCAN": 0.655, "PBEsol": 0.622, "LAK": 0.697}, "added_resistance_fOhm_m2": {"r²SCAN": 0.106, "PBEsol": 0.1, "LAK": 0.114}, "added_as_percent_of_the_clean": {"r²SCAN": 16, "PBEsol": 16, "LAK": 16}, "agreement": "All 3 methods with a value have it raise the resistance, by 16%.", "in_r²SCAN": {"guest's_neighbours_within_1.25_times_its_shortest_bonds_A": {"Ru": [2.57, 2.6, 2.6, 2.6, 2.63, 2.76, 2.76], "Al": [2.75, 2.88, 2.88, 2.95, 2.95, 2.98]}, "widening_over_the_clean_boundary_A": 0.07, "grains'_slide_from_the_start_A": 0.2, "largest_change_in_a_distance_under_3.5_A_from_the_start_A": 0.15, "guest's_Bader_charge_e": 1.59}, "notes_on_the_results": {"doubts": ["In r²SCAN and PBEsol and LAK this cell or the clean one lacks the second, refined self-consistent run, so their difference is less sure."]}}], "the_boundary": {"about": "In r²SCAN, for the clean boundary in the periodic bicrystal. A bond joins unlike atoms within 3.23 Å. An atom is disturbed if its neighbours lie, as a root mean square, over a tenth of the shortest bond from their places in either grain.", "lattice_constants_A": [2.983, 2.983, 2.983], "energy_J_m2": 0.633, "excess_volume_A3_per_A2": 0.14, "repeat's_area_A2": 21.8, "the_boundary's_plane_is": "a mirror", "disturbed_atoms_per_nm2": 27.5, "net_bonds_missing_per_nm2": 9.2, "shortest_distances_A": {"bicrystal": {"Al–Al": 2.72, "Al–Ru": 2.53, "Ru–Ru": 2.51}, "bulk": {"Al–Al": 2.98, "Al–Ru": 2.58, "Ru–Ru": 2.98}}}, "structure_at_4.59_guests_per_nm2": {"guest's_place_among_the_atoms_between_counted_from_0": 12, "repeat_in_the_plane_A": [[4.2186, 0.0, 0.0], [0.0, 5.1668, 0.0]], "lower_crystal": {"fills_the_heights_below_A": 4.329, "vectors_A": [[4.2186, 0.0, 0.0], [0.0, 5.1668, 0.0], [-2.1093, 1.7223, 1.2178]], "atoms_A": [["Ru", 3.164, 3.447, 3.721], ["Al", 3.164, 4.308, 6.156]]}, "atoms_between_A": [["Al", 1.054, 2.583, 4.935], ["Ru", 1.054, 0.001, 4.939], ["Al", 3.164, 4.314, 6.16], ["Ru", 3.164, 1.729, 6.159], ["Al", 1.054, 0.856, 7.37], ["Ru", 1.054, 3.441, 7.368], ["Ru", 3.164, 0.009, 8.6], ["Al", 3.164, 2.598, 8.601], ["Ru", 1.054, 1.715, 9.776], ["Al", 1.054, 4.297, 9.802], ["Al", 3.164, 0.938, 11.018], ["Ru", 3.164, 3.53, 11.045], ["Mg", 1.054, 2.597, 12.251], ["Ru", 1.054, 0.028, 12.319], ["Al", 3.164, 4.036, 13.582], ["Ru", 3.164, 1.452, 13.609], ["Ru", 1.055, 5.005, 14.81], ["Al", 1.054, 2.395, 14.989], ["Ru", 3.164, 3.298, 16.05], ["Al", 3.164, 0.702, 16.114], ["Al", 1.055, 4.1, 17.335], ["Ru", 1.055, 1.517, 17.332], ["Al", 3.164, 2.398, 18.517], ["Ru", 3.164, 4.973, 18.528], ["Ru", 1.055, 3.237, 19.76], ["Al", 1.055, 0.654, 19.758], ["Al", 3.164, 4.116, 20.965], ["Ru", 3.164, 1.532, 20.969], ["Al", 1.055, 2.387, 22.192], ["Ru", 1.055, 4.972, 22.189]], "upper_crystal": {"fills_the_heights_above_A": 22.797, "vectors_A": [[-4.2186, 0.0, 0.0], [0.0, -5.1668, 0.0], [2.1093, -1.7223, 1.2178]], "atoms_A": [["Ru", 1.055, 1.531, 17.317], ["Al", 1.055, 0.67, 19.753]]}}, "run_times": ["r²SCAN relaxation between two leads, in our DFT code (54 atoms): 11 s on one H200.", "r²SCAN relaxation of a bicrystal and its third vector, in our DFT code, 2 runs (88 to 176 atoms): 76 to 77 s each on 32 vCPUs (AMD EPYC, Intel Xeon).", "r²SCAN relaxation of a bicrystal and its third vector, in our DFT code, 2 runs (88 to 176 atoms): 8 to 10 s each on one H200.", "r²SCAN relaxation between two leads, in our DFT code, 3 runs (54 to 216 atoms): 42 to 433 s each on 32 vCPUs (AMD EPYC, Intel Xeon).", "r²SCAN transmission in our DFT code (312 atoms): 215 s on one H100.", "PBEsol transmission in our DFT code (312 atoms): 221 s on one H100.", "LAK transmission in our DFT code (312 atoms): 310 s on one H100.", "r²SCAN transmission in our DFT code, 3 runs (78 to 156 atoms): 172 to 1,614 s each on 32 vCPUs (AMD EPYC, Intel Xeon).", "PBEsol transmission in our DFT code, 3 runs (78 to 156 atoms): 388 to 2,558 s each on 32 vCPUs (Intel Xeon).", "LAK transmission in our DFT code, 3 runs (78 to 156 atoms): 343 to 1,652 s each on 32 vCPUs (AMD EPYC, Intel Xeon).", "r²SCAN relaxation of a bicrystal and its third vector, in our DFT code, 2 runs (44 atoms): 29 to 61 s each on 16 vCPUs (AMD EPYC, Intel Xeon)."]}